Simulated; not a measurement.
{"formula": "PdF3", "space_group": "Pnma", "property": "Bader charges", "method": {"name": "r²SCAN, with Bader's analysis of the density", "program": "our DFT code", "known_error": "In our tests on over 100 crystals, our DFT code's and VASP's mean charges of an element differed by 0.01 e in the median, and by about 0.3 e at most, in perchlorates, where our DFT code's match a calculation with all the electrons."}, "notes": ["A Bader charge is not an oxidation state: in a salt it's usually smaller, and in an alloy it also counts how the atoms share the space.", "Our own script averages the atoms' charges, and gives any maximum of the density on a bond between two like atoms of a non-metal or metalloid to those atoms.", "Electrons between the atoms, as in an electride, count as an atom's unless the density has a maximum there.", "The remaining notes are on the crystal's structure and ground state.", "Without a U, r²SCAN can turn an insulating oxide or halide with moments into a metal.", "r²SCAN can give a metal moments that are too large, or that the real one lacks, and can choose the wrong order."], "caution": "The crystal's structure or ground state is in some doubt; see the notes after the results.", "values": {"mean_charges_e": {"Pd": 1.67, "F": -0.56}, "mean_basin_volumes_Å3": {"Pd": 12.1, "F": 13.6}}, "structure": {"cell": {"a": 5.515, "b": 7.572, "c": 5.12}, "sites": [["Pd", "4a", 0, 0, 0], ["F", "4c", 0.0359, 0.25, 0.1318], ["F", "8d", 0.1868, 0.0642, 0.6763]], "relaxed_in": "r²SCAN", "starting_structure": "a calculated one from the Alexandria database"}, "ground_state": {"method": "r²SCAN", "program": "our DFT code", "energy_above_hull_meV_per_atom": 27, "magnetic_order": "ferromagnetic"}, "notes_on_the_results": {"notes": ["The remaining notes are on the crystal's structure and ground state.", "The crystal lies 27 meV per atom above another structure of this formula, one from our own calculations in space group R-3.", "Another structure of this formula, one from the Materials Project in space group R-3c, lies 8 meV per atom below the crystal."]}, "run_times": {"this_property": ["Our DFT code, r²SCAN single point with Bader charges (16 atoms, 400 k-points, spin-polarised): 18 s on 16 vCPUs (AMD EPYC)."]}}